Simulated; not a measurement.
{"formula": "MnAsSe", "space_group": "P2_1/c", "property": "orbital make-up of the electronic states", "method": {"name": "r²SCAN, with Löwdin's projections of the states", "program": "our DFT code", "known_error": "In our tests on 61 crystals, our DFT code and VASP agreed within 0.05 eV on a centre and 1 point on a share nine times in ten, but another choice of orbitals often changes a share by 10 to 60% of itself, and typically moves a centre by 0.1 eV, or by 0.3 for an early metal's d and 0.7 for a metal's p."}, "notes": ["Our DFT code projects the states on free atoms' orbitals, made orthogonal by Löwdin's method, and our own script averages over energy, so counts and shares are approximate.", "A shell's centre is the mean energy of the middle 80% of its filled states, over all its element's atoms, and its marks are the means around their 10% and 90% points. Its count includes its share of the bonds, so a formally empty shell has one too.", "Energies are from the Fermi level, and states are counted down to −12 eV, or −17 for As 4s, As 4p and Se 4p. A shell may have gaps between its marks, so its centre is a mean and needn't be a level. Weight in a distant band can pull a mark far out, and the centre too.", "Densities of states are of both spins, and are converged to about 5%, except beside narrow peaks and in dips. Those at the Fermi level are averaged over about 0.1 eV, so beside a steep edge they take in its tail.", "The rest of the states lies in shells that aren't named, such as most elements' outer s, or in no orbital, as between the atoms. Most metals' empty p shells aren't projected on, so their neighbours' counts and shares take in part of that weight.", "These states are calculated without spin–orbit coupling, which would split Se 4p.", "The remaining notes are on the crystal's structure and ground state.", "r²SCAN can give a metal moments that are too large, or that the real one lacks, and can choose the wrong order.", "r²SCAN's large moments on Mn made several metals' volumes over 5% too large in our tests."], "caution": "The crystal's structure or ground state is in some doubt; see the notes after the results.", "structure": {"cell": {"a": 7.807, "b": 6.319, "c": 6.411, "beta": 127.32}, "sites": [["Mn", "4e", 0.2488, -0.0008, -0.0022], ["As", "4e", 0.3514, 0.6221, 0.1987], ["Se", "4e", 0.1613, 0.1102, 0.3234]], "relaxed_in": "r²SCAN", "starting_structure": "a calculated one from the Alexandria database"}, "values": {"filled_shells": {"Mn 3d": {"electrons_per_atom": 5.4, "centre_eV": -3.73, "lower_mark_eV": -5.0, "upper_mark_eV": -2.0}, "As 4s": {"electrons_per_atom": 1.8, "centre_eV": -10.98, "lower_mark_eV": -13.8, "upper_mark_eV": -6.3}, "As 4p": {"electrons_per_atom": 3.6, "centre_eV": -3.38, "lower_mark_eV": -6.7, "upper_mark_eV": -1.2}, "Se 4p": {"electrons_per_atom": 4.6, "centre_eV": -4.01, "lower_mark_eV": -6.5, "upper_mark_eV": -1.6}}, "states_at_the_fermi_level_per_eV_per_atom": 0.23, "mean_states_per_eV_per_atom_in_ranges_from_the_fermi_level": {"−1.5 to 0 eV": 0.31, "−0.3 to 0 eV": 0.18, "0 to 0.3 eV": 0.21, "0 to 1.5 eV": 0.68}, "shares_at_the_fermi_level_percent": {"As 4p": 52, "Se 4p": 20, "Mn 3d": 20, "As 4s": 2, "the rest": 7}, "states_at_the_fermi_level_per_eV_per_atom_of_its_element": {"Mn 3d": 0.14, "As 4s": 0.012, "As 4p": 0.36, "Se 4p": 0.14}}, "ground_state": {"method": "r²SCAN", "program": "our DFT code", "energy_above_hull_meV_per_atom": 175, "magnetic_order": "ferromagnetic"}, "notes_on_the_results": {"notes": ["Within 1.5 eV of the Fermi level the density of states, per eV and atom and averaged over about 0.1 eV, is highest (1.14) at +1.35 eV. Within 1.5 eV of the Fermi level it is lowest (0.13) at −0.30 eV.", "The remaining notes are on the crystal's structure and ground state.", "The crystal's relaxation moved far from the starting structure.", "Another structure of this formula, one built by analogy with a form of NiAsSe, in space group P2_13, lies 9 meV per atom below the crystal."]}, "run_times": {"this_property": ["Our DFT code, r²SCAN single point with density of states (12 atoms, 6×6×6 k-mesh, 11×11×11 k-mesh for the density of states, spin-polarised): 2.0 min on 16 vCPUs (AMD EPYC)."]}}